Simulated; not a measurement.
{"formula": "Ta3Cr8Si8", "space_group": "Pnma", "property": "band gap", "method": {"name": "HSE06, without phonons or spin–orbit coupling", "program": "dft", "known_error": "In our tests HSE06 closed several narrow gaps, of up to 0.3 eV, and an optical one of 0.75 eV. A zero can also be false where the real crystal has a lower symmetry."}, "notes": ["The remaining notes are on the crystal's structure and ground state.", "r²SCAN can give a metal moments that are too large, or that the real one lacks, and can choose the wrong order."], "caution": "Some of these results are doubtful; see the notes after them.", "structure": {"cell": {"a": 13.143, "b": 4.837, "c": 15.761}, "sites": [["Ta", "4c", 0.0663, 0.25, 0.1957], ["Ta", "4c", 0.2486, 0.25, 0.4717], ["Ta", "4c", 0.3653, 0.25, 0.042], ["Cr", "4c", 0.1214, 0.25, 0.9941], ["Cr", "4c", 0.1365, 0.25, 0.6563], ["Cr", "4c", 0.3141, 0.25, 0.7474], ["Cr", "4c", 0.4553, 0.25, 0.5943], ["Cr", "8d", 0.0592, 0.0041, 0.377], ["Cr", "8d", 0.1351, 0.0068, 0.8265], ["Si", "4c", 0.0503, 0.25, 0.517], ["Si", "4c", 0.2084, 0.25, 0.307], ["Si", "4c", 0.2743, 0.25, 0.8959], ["Si", "4c", 0.4116, 0.25, 0.1992], ["Si", "4c", 0.4499, 0.25, 0.4402], ["Si", "4c", 0.4986, 0.25, 0.7473], ["Si", "8d", 0.2132, 0.4997, 0.1164]], "relaxed_in": "r²SCAN", "starting_structure": "a calculated one from the Materials Project"}, "values": {"band_gap_eV": 0.0}, "ground_state": {"method": "r²SCAN", "program": "dft", "energy_above_hull_meV_per_atom": 0, "band_gap_eV": 0.0, "band_gap_with_spin_orbit_eV": 0.0, "magnetic_order": "antiferromagnetic"}, "notes_on_the_results": {"notes": ["The moments change markedly in HSE06: one on Cr is 2.34 μB, against 1.29 μB in r²SCAN.", "In a metal a hybrid usually overstates the moments of d electrons, so the larger moment needn't be the right one.", "The remaining notes are on the crystal's structure and ground state.", "In its magnetic order, a distortion shifts atoms by up to 0.02 Å, which is averaged out in the structure that is given."]}, "run_times": {"this_property": ["HSE06 single point with band energies (76 atoms, 4 k-points, bands at 3 k-points, spin-polarised): 4.2 min on 32 vCPUs (AMD EPYC).", "HSE06 single point (76 atoms, 4 k-points, spin-polarised): 2.4 min on 32 vCPUs (AMD EPYC).", "Together these used 3.6 vCPU-hours."]}}